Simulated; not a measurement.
{"formula": "NpRh3Zn2", "space_group": "P-3m1", "property": "Bader charges", "method": {"name": "r²SCAN, with Bader's analysis of the density", "program": "our DFT code", "known_error": "In our tests on over 100 crystals, our DFT code's and VASP's mean charges of an element differed by 0.01 e in the median, and by about 0.3 e at most, in perchlorates, where our DFT code's match a calculation with all the electrons."}, "notes": ["Sites are numbered by element in the order of the structure's list, and are given only where an element's atoms differ by 0.05 e or more.", "A Bader charge is not an oxidation state: in a salt it's usually smaller, and in an alloy it also counts how the atoms share the space.", "Our own script averages the atoms' charges, and gives any maximum of the density on a bond between two like atoms of a non-metal or metalloid to those atoms.", "Electrons between the atoms, as in an electride, count as an atom's unless the density has a maximum there.", "The values leave out spin–orbit coupling.", "The remaining notes are on the crystal's structure and ground state.", "A partly filled 5f shell has several states in r²SCAN, and a calculation can end in one that is up to 0.1 eV per atom above the lowest, with another gap and another ranking of the magnetic orders. In our tests, r²SCAN's volumes for metals with moments on uranium, plutonium or americium ran from 6% too small to 15% too large.", "The ground state's moments on neptunium are the spins alone, without the orbital moments that spin–orbit coupling brings. The real moments on neptunium, and their order, may be quite different, and in many such metals they vanish.", "DFT can miss strong correlation in the 5f bands of neptunium, so the real states at the Fermi level may be quite different.", "r²SCAN can give a metal moments that are too large, or that the real one lacks, and can choose the wrong order."], "caution": "The crystal's structure or ground state is in some doubt; see the notes after the results.", "structure": {"cell": {"a": 4.437, "c": 5.437}, "sites": [["Np", "1a", 0, 0, 0], ["Rh", "1b", 0, 0, 0.5], ["Rh", "2d", "1/3", "2/3", 0.1925], ["Zn", "2d", "1/3", "2/3", 0.6616]], "relaxed_in": "r²SCAN", "starting_structure": "a calculated one from the Alexandria database"}, "values": {"mean_charges_e": {"Np": 1.27, "Rh": -0.64, "Zn": 0.33}, "charges_of_unlike_sites_e": {"Rh1": -0.59, "Rh2": -0.67}, "mean_basin_volumes_Å3": {"Np": 17.2, "Rh": 17.3, "Zn": 11.8}}, "ground_state": {"method": "r²SCAN", "program": "our DFT code", "energy_above_hull_meV_per_atom": 0, "magnetic_order": "ferromagnetic"}, "notes_on_the_results": {"notes": ["The remaining notes are on the crystal's structure and ground state.", "Spin–orbit coupling takes the ground state's density of states at the Fermi level from 0.48 to 0.73 per eV per atom. So large a change may come from a sharp peak, and is then unreliable."]}, "run_times": {"this_property": ["Our DFT code, r²SCAN single point with Bader charges (6 atoms, 972 k-points, spin-polarised): 1.9 min on 4 vCPUs (Intel Xeon)."]}}